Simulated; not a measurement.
{"formula": "Mg3TeO6", "space_group": "R3", "property": "point defect", "of": {"defect": "Ni on Mg's site", "site": ["Mg", "3a", 0, 0, 0]}, "method": {"name": "r²SCAN supercell at one k-point, searched from several starting structures in PBEsol, corrected for its size, and set against HSE06's band edges", "program": "VASP 6.6.1, with our DFT code for the band edges and the permittivity, and pydefect 0.10.1 for the correction", "known_error": "Twenty-nine levels of Ti to Cu, nearly all in tetrahedral semiconductors, were 0.2 eV from measured ones on average, but both in gaps of over 3.5 eV were 0.8 too high; formation energies were 0.5 eV off for Schottky and Frenkel pairs, nearly all in halides, and a like calculation of neutral oxygen vacancies was 0.8 eV off."}, "notes": ["An electron that might trap itself beside it wasn't sought. Only the nearest neighbours are listed, so longer bonds may be left out.", "The remaining notes are on the crystal's structure and ground state.", "The gap in r²SCAN is typically 20 to 30% too narrow, by our tests."], "caution": "Some of these results are doubtful; see the notes after them.", "values": {"stable_charges": null, "transition_levels": null, "formation_energy_with_fermi_level_at_valence_band_top_eV": null, "formation_energy_with_fermi_level_in_mid_gap_eV": null}, "structure": {"cell": {"a": 5.146, "c": 13.839}, "sites": [["Mg", "3a", 0, 0, 0], ["Mg", "3a", 0, 0, 0.2104], ["Mg", "3a", 0, 0, 0.4938], ["Te", "3a", 0, 0, 0.6991], ["O", "9b", 0.0352, 0.6983, 0.7698], ["O", "9b", 0.0451, 0.372, 0.2761]], "relaxed_in": "r²SCAN", "starting_structure": "a calculated one from the Open Quantum Materials Database"}, "ground_state": {"method": "r²SCAN", "program": "our DFT code", "energy_above_hull_meV_per_atom": 10, "magnetic_order": "none"}, "notes_on_the_results": {"notes": ["Charges from +2 to −4 were calculated, in a supercell of 80 atoms whose images lie 10.3 Å apart. There, at one mean-value k-point, away from Γ, VASP relaxed 38 defect structures with PBEsol, and then, with r²SCAN, the best at each charge that the defect held. A relaxation stops, often at its first step in the second functional, once it is predicted to gain under 4 meV more in the first or 8 meV in the second, and that gain is counted. One that runs out of steps may have up to 50 meV left. The size correction (after Kumagai and Oba) uses a static permittivity of 8.3 to 10.4 by axis. Of three sites it is on the one that is lowest at a charge of 0, by 0.10 and 0.16 eV in PBEsol. Its other charges were started only there, and on another site its levels may differ.", "The band edges are HSE06's, by our DFT code, 5.0 eV apart. Aligned by the mean electrostatic potential, HSE06's valence-band top lies 0.87 eV below r²SCAN's, and its conduction-band bottom 0.28 eV above r²SCAN's, whose gap is 3.89 eV with the supercell's settings. These values leave out spin–orbit coupling, which hardly changes the ground state's gap. Unless it is said below, a deep level stays put while those edges move, so its depth changes by that edge's shift.", "The defect's levels aren't settled, since at a charge of −1, −2, −3 and −4 a run didn't finish or didn't settle.", "The study goes on without counting those runs of the defect, so none of the numbers below is settled. As the Fermi level rises through the gap, the defect's charge goes from +2 to +1, then 0, then −3. (+2/+1) lies 1.30 eV above the valence-band top and 3.73 eV below the conduction-band bottom. (+1/0) lies 1.91 eV above the valence-band top and 3.13 eV below the conduction-band bottom. (0/−3) lies 5.01 eV above the valence-band top and 0.03 eV below the conduction-band bottom. It takes more than one electron at once (negative U), and there the charge −1 lies 3.01 eV higher and −2 lies 0.31 eV higher.", "At a charge of 0, with two unpaired electrons and 84% of the atoms' spin on one Ni, it has 6 O at 2.03 to 2.12 Å, where Mg had 6 O at 2.02 to 2.16 Å. At a charge of +1, with one unpaired electron and 76% of the atoms' spin on one Ni, it has 6 O at 1.92 to 2.09 Å, where Mg had 6 O at 2.02 to 2.16 Å. At a charge of +2, it has 6 O at 1.91 Å, where Mg had 6 O at 2.02 to 2.16 Å, and lies 0.3 Å off the site. At a charge of −3, with three unpaired electrons and 58% of the atoms' spin on one Ni, it has 6 O at 2.00 to 2.13 Å, where Mg had 6 O at 2.02 to 2.16 Å.", "Formation energy, not settled: 0.08 eV with the Fermi level in mid-gap (−3.13 eV at the valence-band top and 0.00 eV at the conduction-band bottom), under the conditions of growth that favour the defect most, with chemical potentials, counted from the elements at 0 K, of −1.23 eV for Ni and −5.00 eV for Mg, in equilibrium with solid MgNi₂TeO₆ from our own calculations. Where the energy is below zero, the defect would form until it had moved the Fermi level.", "At a charge of +1 the defect can capture an electron from the conduction-band bottom, which frees 3.13 eV. Its luminescence isn't settled, since its levels aren't, so these numbers are only for information. The atoms then move, by 1.7 amu^½ Å in mass-weighted distance, and give 1.19 eV to phonons, so the emission peaks at 1.94 eV. Of that relaxation, 0.41 eV is the correction for the cell's size, mostly for the ions' polarisation beyond it. The motion and its forces are only those within the cell. By the forces that set off that motion, the phonons' mean energy is 69 meV, and so the Huang–Rhys factor is 17. That makes the band 0.67 eV wide at half its height in the cold, and 0.72 eV at 300 K. The two states' parabolas cross 0.78 eV up, which is the classical barrier to capture without light. Any error in HSE06's gap passes into these energies.", "At a charge of −1, −2, −3 and −4 at least one starting structure didn't settle, or rearranged the whole cell, and is left out. Where Ni has a partly filled d or f shell, its levels are less sure, since r²SCAN misplaces such a shell. That near the conduction-band bottom, and at so high a charge, (0/−3) may not lie in the gap at all, given the error of the correction for the cell's size. (0/−3) lies inside r²SCAN's own conduction band, and is in the gap only if it really stays put while that edge moves to HSE06's.", "The remaining notes are on the crystal's structure and ground state.", "The crystal lies 10 meV per atom above another structure of this formula, one from the Materials Project in space group R-3."]}, "run_times": {"this_property": ["Our DFT code, r²SCAN single point (10 atoms, 98 k-points): 8 s on 4 vCPUs (Intel Xeon).", "Our DFT code, HSE06 single point with band energies (10 atoms, 4×4×4 k-mesh, bands at 2 k-points): 26 s on 16 vCPUs (Intel Xeon).", "Our DFT code, r²SCAN single point with band energies (10 atoms, 6×6×6 k-mesh, bands at 4 k-points): 10 s on 4 vCPUs (Intel Xeon).", "Our DFT code, r²SCAN DFPT Γ-point phonons, permittivity and Born charges with their ground state (10 atoms, 98 k-points, further k-points of its own for the field's response): 26 s on 16 vCPUs (Intel Xeon).", "pydefect, finite-size charge corrections, 32 runs: 1 to 4 s each on 4 vCPUs, summing to 73 s.", "Its runs, timed or not, include those on the perfect crystal, and any on an element, but not those behind its hull of competing phases."]}}